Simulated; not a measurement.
{"formula": "K3NaTh2O6", "space_group": "C2/c", "property": "point defect", "of": {"defect": "Nb on Th's site", "site": ["Th", "4e", 0, 0.2506, 0.25]}, "method": {"name": "HSE06 supercell at one k-point, with the atoms held where r²SCAN left them after a search in PBEsol, and corrected for its size", "program": "VASP 6.6.1, with our DFT code for the band gap and the permittivities, and pydefect 0.10.1 for the correction"}, "notes": ["Where Nb has a partly filled d or f shell, its levels are less sure, since its structures and spins come from semilocal functionals, and a hybrid too can misplace such a shell.", "Each charge's spin was chosen at a k-point that splits degenerate levels, and in PBEsol unless another came close there, so a higher one may be the true one. Only the nearest neighbours are listed, so longer bonds may be left out.", "The remaining notes are on the crystal's structure and ground state.", "The gap in r²SCAN is typically 20 to 30% too narrow, by our tests.", "With spin–orbit coupling a gap in r²SCAN is usually too narrow, so it needn't be nearer the real one than the gap without."], "caution": "Some of these results are doubtful; see the notes after them.", "structure": {"cell": {"a": 6.292, "b": 10.904, "c": 12.613, "beta": 99.54}, "sites": [["K", "4c", 0.25, 0.25, 0], ["K", "8f", 0.2326, 0.0776, 0.4998], ["Na", "4e", 0, 0.9164, 0.25], ["Th", "4e", 0, 0.2506, 0.25], ["Th", "4e", 0, 0.5833, 0.25], ["O", "8f", 0.0991, 0.4166, 0.1517], ["O", "8f", 0.151, 0.2671, 0.6521], ["O", "8f", 0.1503, 0.0995, 0.1527]], "relaxed_in": "r²SCAN", "starting_structure": "a measured one from the Crystallography Open Database"}, "values": {"host_band_gap_eV": 5.26, "stable_charges": [1, 0, -1], "transition_levels": [{"charges": "+1/0", "above_valence_band_eV": 4.02, "below_conduction_band_eV": 1.24}, {"charges": "0/-1", "above_valence_band_eV": 4.77, "below_conduction_band_eV": 0.5}]}, "ground_state": {"method": "r²SCAN", "program": "our DFT code", "energy_above_hull_meV_per_atom": 3, "magnetic_order": "none"}, "notes_on_the_results": {"notes": ["Charges from +1 to −3 were calculated, in a supercell of 72 atoms whose images lie 10.9 Å apart. There, at one mean-value k-point, away from Γ, VASP relaxed 21 defect structures with PBEsol, and then, with r²SCAN, the best at each charge that the defect held. A relaxation stops, often at its first step in the second functional, once it is predicted to gain under 4 meV more in the first or 8 meV in the second, and that gain is counted. One that runs out of steps may have up to 50 meV left. The size correction (after Kumagai and Oba) uses a static permittivity of 8.9 to 14.8 by axis. Of two sites it is on the one that is lowest at a charge of +1, by 0.00 eV in PBEsol. Its other charges were started only there, and on another site its levels may differ.", "VASP then ran HSE06 on four of the defect's structures and on the perfect cell, with the atoms held. Those are the states that were stable in r²SCAN or might become so, with any other spin that lay lowest in PBEsol but that neither of the two could hold, and the hybrid hasn't tested any other charge. The valence-band top is the perfect cell's highest level, moved by r²SCAN's step from its k-point to the true top, and the gap of 5.3 eV is HSE06's by our DFT code. These values leave out spin–orbit coupling, which narrows the ground state's gap by 0.22 eV.", "As the Fermi level rises through the gap, the defect's charge goes from +1 to 0, then −1. (+1/0) lies 4.02 eV above the valence-band top and 1.24 eV below the conduction-band bottom. (0/−1) lies 4.77 eV above the valence-band top and 0.50 eV below the conduction-band bottom.", "Counting from the valence-band top, the study from r²SCAN's energies, in the same gap, has (+1/0) at 4.11 eV; (0/−1) at 4.77 eV; (−1/−2) at 5.19 eV.", "At a charge of +1, it has 6 O at 2.06 Å, where Th had 6 O at 2.34 Å. At a charge of 0, with one unpaired electron and 92% of the atoms' spin on one Nb, it has 6 O at 2.12 to 2.17 Å, where Th had 6 O at 2.34 Å. At a charge of −1, with two unpaired electrons and 93% of the atoms' spin on one Nb, it has 6 O at 2.19 to 2.34 Å, where Th had 6 O at 2.34 Å.", "HSE06 often makes so wide a gap too narrow, by a few tenths of an eV or, in the widest, by over 2 eV, so levels may lie further from one edge or both than is given, and one just inside the true gap may be missed."], "on_the_method": {"known_error": "Twenty donors' levels were 0.13 eV from measured ones on average, but the eight deeper than 0.1 eV were 0.3 off and the worst 1.2."}}, "run_times": {"this_property": ["Our DFT code, r²SCAN single point (24 atoms, 30 k-points): 11 s on 4 vCPUs (AMD EPYC).", "Our DFT code, HSE06 single point with band energies (24 atoms, 12 k-points, bands at 1 k-point): 1.8 min on 16 vCPUs (Intel Xeon).", "Our DFT code, r²SCAN single point with band energies (24 atoms, 50 k-points, bands at 4 k-points): 15 s on 16 vCPUs (Intel Xeon).", "Our DFT code, r²SCAN DFPT Γ-point phonons, permittivity and Born charges with their ground state (24 atoms, 30 k-points, further k-points of its own for the field's response): 64 s on 16 vCPUs (AMD EPYC).", "pydefect, finite-size charge corrections, 24 runs: 2 to 3 s each on 4 vCPUs, summing to 55 s.", "Its runs, timed or not, include those on the perfect crystal, and the semilocal search for the defect's structures."]}}